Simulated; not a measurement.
{"formula": "TmPdGe", "space_group": "Imm2", "property": "Bader charges", "method": {"name": "r²SCAN, with Bader's analysis of the density", "program": "our DFT code", "known_error": "In our tests on ten compounds of lanthanides with 4f in the core, our DFT code's charge on the lanthanide was 0.03 to 0.08 e higher than VASP's, and no other element's differed by more."}, "notes": ["Sites are numbered by element in the order of the structure's list, and are given only where an element's atoms differ by 0.05 e or more.", "A Bader charge is not an oxidation state: in a salt it's usually smaller, and in an alloy it also counts how the atoms share the space.", "Our own script averages the atoms' charges, and gives any maximum of the density on a bond between two like atoms of a non-metal or metalloid to those atoms.", "Electrons between the atoms, as in an electride, count as an atom's unless the density has a maximum there.", "The remaining notes are on the crystal's structure and ground state.", "Tm is calculated as trivalent, with its 4f electrons held in the core, so their moment and levels are left out. Its PAW file is pslibrary's, regenerated with an added f projector that was set by agreement with VASP."], "values": {"mean_charges_e": {"Tm": 1.66, "Pd": -1.03, "Ge": -0.64}, "charges_of_unlike_sites_e": {"Ge1": -0.57, "Ge2": -0.65, "Ge3": -0.69}, "mean_basin_volumes_Å3": {"Tm": 15.1, "Pd": 21.3, "Ge": 19.8}}, "structure": {"cell": {"a": 4.339, "b": 20.608, "c": 7.537}, "sites": [["Tm", "2a", 0, 0, 0], ["Tm", "2b", 0, 0.5, 0.0813], ["Tm", "4d", 0, 0.1669, 0.0736], ["Tm", "4d", 0, 0.3331, 0.9986], ["Pd", "4d", 0, 0.1047, 0.7059], ["Pd", "4d", 0, 0.2676, 0.3647], ["Pd", "4d", 0, 0.4273, 0.7105], ["Ge", "4d", 0, 0.0651, 0.38], ["Ge", "4d", 0, 0.2368, 0.6936], ["Ge", "4d", 0, 0.4073, 0.3781]], "relaxed_in": "r²SCAN", "starting_structure": "a calculated one from the Materials Project"}, "ground_state": {"method": "r²SCAN", "program": "our DFT code", "energy_above_hull_meV_per_atom": 0, "magnetic_order_without_4f_moments": "none"}, "run_times": {"this_property": ["Our DFT code, r²SCAN single point with Bader charges (18 atoms, 288 k-points): 42 s on 16 vCPUs (AMD EPYC)."]}}